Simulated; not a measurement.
{"material": "A free film of non-polar orthorhombic (Pbcn) HfO2 with (011) faces, 3 layers of cations thick, at its crystal's own lattice, bare", "series": ["A free film of non-polar orthorhombic (Pbcn) HfO2 with (011) faces, at its crystal's own lattice, bare. What changes is the thickness.", "A free film of HfO2 with faces that come from the fluorite cube's {110}, 3 layers of cations thick, at its crystal's own lattice, bare. What changes is the phase and its face.", "A free film of a compound in the phase non-polar orthorhombic (Pbcn) with (011) faces, 3 layers of cations thick, at its crystal's own lattice, bare. What changes is the compound."], "method": "Plane-wave PAW DFT in VASP 6.6.1, with static nuclei and a 600 eV cutoff, on a neutral periodic film of Hf6O12 with 14 Å of vacuum and a dipole correction. It was cut from the crystal's r²SCAN+rVV10 structure (indexed on a cell of 4.899, 5.708 and 5.204 Å at 90.0°, 90.0° and 90.0°), with a face of 4.899 × 7.725 Å at 90.0°. Energies are on a 2×1 k-mesh that is shifted off Γ. Levels are on a 2×2 one with Γ, which can miss a band's edge, and so are HSE06's energies, as differences from r²SCAN+rVV10's. One-shot HSE06 is HSE06's energy and levels on r²SCAN+rVV10's orbitals, without self-consistency. There is no vibrational energy, substrate or electrode. The learned potential PET-MAD, with an electrostatic term of ours, relaxed 832 arrangements of a face on 3 cuts of the crystal, with the inside held, and then 40 whole films. It also relaxed 7 starts made from the forms that like films take at another thickness or strain, in a smaller cell or in a like compound. This film comes from such a start. With steps from PET-MAD, r²SCAN+rVV10 relaxed 4 structures, and this is the lowest that keeps the phase. The others ended -1.06, -1.91 and -1.91 eV from it. One that only DFT keeps may have little or no barrier against leaving its phase. No larger cell was searched, and no other phase unless this film or a like one fell into it. Every atom was free, with no symmetry. The other functionals' values are single points on that structure and on its crystal's. By our own marks, a film keeps its phase if at most a twentieth of its middle layers' bonds break, as few are new, and as vectors they lie within 0.35 Å of the crystal's on average. A bond that moves by over 1.2 Å counts as broken.", "known_errors": ["r²SCAN+rVV10's bare surface energies, as means over Wulff shapes, against 17 measured on oxides, nearly all by calorimetry on powders: 28% off on average (our mark is 25%), and 7 are too large in size; the changes between them are 79% off (mark 50%), and 37 of 49 go the right way. This missed our marks. The measurements disagree too: monoclinic ZrO2 has 3.45 J/m² by its heat of solution (Radha et al., 2009), and 1.93 by that of adsorbing water (Drazin and Castro, 2015).", "r²SCAN+rVV10's shifts of the outer atoms, against 18 from diffraction on TiO2, Al2O3, MgO and ZnO: 64% off on average (our mark is 40%), and 12 are too large in size; 16 of 18 have the right sign. This missed our marks.", "The crystals' ionisation energies in HSE06, one-shot or self-consistent, against 9 from photoemission on oxides and GaN: 7% off on average (our mark is 10%), and 3 are too large in size; the changes between them are 71% off (mark 50%), and 24 of 27 go the right way. This missed our marks.", "A search with twice the effort, from another seed, found a lower form, by over 0.02 J/m², in 0 of 40 bare films that keep their phase. The largest gain was 0.00 J/m², or 0% of their mean surface energy.", "The records give the forms so found, but a film with no such start may have missed as much.", "In PBEsol, Quantum ESPRESSO's energies for each area differ from VASP's by 1.1% on average, in 82 of our bare films.", "On average over the 348 of our bare HfO2 films that had both, one-shot HSE06 differs from self-consistent HSE06 by 0.3% in the energy for each area, +0.05 eV (+0.6%) in the ionisation energy and +0.13 eV (+2.5%) in the gap.", "Another code, our DFT code, with its own PAW files, puts the polar, antipolar and tetragonal crystals' r²SCAN+rVV10 energies over the monoclinic's within 2.1 meV per cation of VASP's, and within 3.5%."], "doubts": ["Some of these results are doubtful; see the notes after them."], "thickness_at_the_crystal's_density_nm": 0.58, "r²SCAN+rVV10_phase": "Of the 18 bonds that its middle has as cut, it has broken 0, and it has made 0 new. As vectors they lie 0.33 Å from the crystal's. The coordination there is 5.3. So it keeps its phase. It is only metastable, as another film that was found lies 1.91 eV a cell (318 meV per cation) lower in r²SCAN+rVV10, at the same lattice. Of the 18 bonds that that one's middle has as cut, it has broken 0, and it has made 2 new. As vectors they lie 0.47 Å from the crystal's. The coordination there is 5.4. So it has left its phase, as it was cut.", "energies": {"about": "The film's energy over that of its crystal, for the area of its two faces, so it's their mean.", "surface_energy_J_per_m2": {"r²SCAN+rVV10": 2.222, "r²SCAN": 2.002, "PBEsol": 1.838, "LDA": 2.064, "one-shot HSE06": 1.848, "HSE06": 1.84, "spread_as_percent_of_the_main_value": 17}, "the_compound's_usual_phase": "monoclinic (P2₁/c)", "the_film's_energy_over_that_phase's_crystal_meV_per_cation": {"r²SCAN+rVV10": 1870.3, "r²SCAN": 1669.1, "PBEsol": 1580.4, "LDA": 1809.7, "one-shot HSE06": 1520.6, "HSE06": 1514.5}, "its_own_crystal's_part_of_that_meV_per_cation": {"r²SCAN+rVV10": 120.4, "r²SCAN": 92.7, "PBEsol": 133.1, "LDA": 184.9, "one-shot HSE06": 65.4, "HSE06": 65.5}}, "r²SCAN+rVV10_stress": {"about": "The film's stress beyond its crystal's, as the mean of its two faces. It's positive where a face would shrink, and x is along the cell's first axis.", "surface_stress_N_per_m": {"xx": 0.1, "yy": 0.05, "xy": -0.39}}, "levels_eV": {"the_top's_vacuum_over_the_bottom's": {"r²SCAN+rVV10": 0.14, "r²SCAN": 0.15, "PBEsol": 0.14, "LDA": 0.14, "HSE06": 0.15}, "about_the_edges": "Against the vacuum beside each face. The film's own edges are its last filled and first empty levels, wherever in the film they lie. The crystal's edges are those of the bulk, placed by the mean potential at the middle layers' cations, so they leave out surface states and confinement.", "the_film's_own_edges": {"r²SCAN+rVV10": {"top": {"ionisation_energy": 6.97, "electron_affinity": 3.29}, "bottom": {"ionisation_energy": 6.83, "electron_affinity": 3.14}, "gap": 3.68}, "one-shot HSE06": {"top": {"ionisation_energy": 7.74, "electron_affinity": 3.0}, "bottom": {"ionisation_energy": 7.6, "electron_affinity": 2.86}, "gap": 4.74}, "HSE06": {"top": {"ionisation_energy": 7.7, "electron_affinity": 3.07}, "bottom": {"ionisation_energy": 7.55, "electron_affinity": 2.92}, "gap": 4.63}}, "the_crystal's_edges": {"r²SCAN+rVV10": {"top": {"ionisation_energy": 7.15, "electron_affinity": 1.76}, "bottom": {"ionisation_energy": 7.01, "electron_affinity": 1.62}, "gap": 5.38}, "one-shot HSE06": {"top": {"ionisation_energy": 7.89, "electron_affinity": 1.29}, "bottom": {"ionisation_energy": 7.75, "electron_affinity": 1.15}, "gap": 6.6}, "HSE06": {"top": {"ionisation_energy": 7.87, "electron_affinity": 1.38}, "bottom": {"ionisation_energy": 7.72, "electron_affinity": 1.23}, "gap": 6.49}}}, "r²SCAN+rVV10_structure": {"about": "Coordinations are Hoppe's effective ones, with their weighted bond lengths. An anion's charge is Bader's, with its hydrogens'. A face's anions are those down to 1.2 Å under its outer layer of cations. As cut, each layer has cations at more than one height, and the spacings are between the layers' mean heights, not between single planes.", "space_group_within_0.05_A": "P1", "its_cut_leaves_two_like_faces": true, "the_crystal": {"coordination": 5.9, "bond_A": 2.081, "bader_charge_e": 2.67, "anions": ["8 O on 3 cations at 2.09 Å, -1.33 e"]}, "layers_of_cations_from_the_top": {"coordination": [4.3, 5.3, 4.3], "bond_A": [1.994, 2.067, 1.994], "bader_charge_e": [2.54, 2.6, 2.5]}, "spacings_between_them_A": [1.775], "their_changes_from_the_crystal's_percent": [-10.2, -7.7], "each_face's_anions_and_any_foreign_ones_inside": {"top": ["3 O on 2 cations at 1.97 Å, -1.26 e", "2 O on 3 cations at 2.11 Å, -1.30 e"], "bottom": ["3 O on 2 cations at 1.97 Å, -1.23 e", "2 O on 3 cations at 2.10 Å, -1.31 e"]}, "cell_A": [[4.899, 0.0, 0.0], [0.0, 7.725, 0.0], [0.0, 0.0, 19.7]], "fractional_positions": {"O": "0.6753 0.8955 0.6443; 0.2307 0.5378 0.6295; 0.6229 0.2548 0.6055; 0.1865 0.8555 0.5562; 0.7532 0.6359 0.5426; 0.2375 0.2149 0.5167; 0.7393 0.9793 0.4875; 0.7159 0.3554 0.4745; 0.2757 0.5476 0.4549; 0.1789 0.9480 0.4113; 0.7839 0.6664 0.3842; 0.8495 0.2792 0.3557", "Hf": "0.9583 0.7237 0.6187; 0.5100 0.0307 0.5686; 0.4409 0.4349 0.5530; 0.0127 0.7560 0.4591; 0.9757 0.1578 0.4412; 0.5912 0.4562 0.3907"}}, "notes_on_the_results": {"doubts": ["Any faces with which it leaves its phase are passed over, so its faces needn't be those that it has at other thicknesses.", "No barrier towards the lower film was calculated, so this one may only rest on a shoulder on the way there."]}, "run_times": ["a crystal's r²SCAN+rVV10 relaxation in VASP, with steps from PET-MAD, 3 runs (12 to 24 atoms): 415 to 482 s each on 16 vCPUs (AMD EPYC).", "a search of the faces with the learned potential PET-MAD, 3 runs (18 atoms): 98 to 350 s each on 16 vCPUs (AMD EPYC, Intel Xeon).", "a film's r²SCAN+rVV10 relaxation in VASP, with steps from PET-MAD, 4 runs (18 atoms): 423 to 1,210 s each on 8 vCPUs (AMD EPYC).", "relaxations with the learned potential PET-MAD, 3 runs (18 atoms): 25 to 37 s each on 8 vCPUs (AMD EPYC, Intel Xeon).", "a film's single points in VASP, in r²SCAN+rVV10, r²SCAN, PBEsol and the LDA, with Bader's charges by critic2 (18 atoms): 345 s on 8 vCPUs (AMD EPYC).", "a film's one-shot HSE06 single point in VASP, after one in r²SCAN+rVV10 (18 atoms): 148 s on 16 vCPUs (Intel Xeon).", "a film's HSE06 single point in VASP, after one in r²SCAN+rVV10 (18 atoms): 775 s on 16 vCPUs (AMD EPYC).", "a crystal's single points in VASP, in r²SCAN+rVV10, r²SCAN, PBEsol and the LDA, with Bader's charges by critic2 (12 atoms): 131 s on 8 vCPUs (Intel Xeon).", "a crystal's one-shot HSE06 single point in VASP, after one in r²SCAN+rVV10, 3 runs (12 atoms): 89 to 192 s each on 8 vCPUs (AMD EPYC, Intel Xeon).", "a crystal's HSE06 single point in VASP, after one in r²SCAN+rVV10 (12 atoms): 507 s on 16 vCPUs (Intel Xeon).", "a crystal's single points in VASP, in r²SCAN+rVV10, r²SCAN, PBEsol and the LDA, with Bader's charges by critic2, 2 runs (12 atoms): 176 to 228 s each on 16 vCPUs (AMD EPYC).", "a crystal's HSE06 single point in VASP, after one in r²SCAN+rVV10, 2 runs (12 atoms): 583 to 905 s each on 32 vCPUs (AMD EPYC).", "a crystal's r²SCAN+rVV10 relaxation in VASP, with steps from PET-MAD, 6 runs (12 atoms): 264 to 519 s each on 8 vCPUs (AMD EPYC)."]}